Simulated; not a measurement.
{"formula": "Y6Zn2S3", "space_group": "C2/m", "property": "orbital make-up of the electronic states", "method": {"name": "r²SCAN, with Löwdin's projections of the states", "program": "our DFT code", "known_error": "In our tests on 61 crystals, our DFT code and VASP agreed within 0.05 eV on a centre and 1 point on a share nine times in ten, but another choice of orbitals often changes a share by 10 to 60% of itself, and typically moves a centre by 0.1 eV, or by 0.3 for an early metal's d and 0.7 for a metal's p."}, "notes": ["Our DFT code projects the states on free atoms' orbitals, made orthogonal by Löwdin's method, and our own script averages over energy, so counts and shares are approximate.", "A shell's centre is the mean energy of the middle 80% of its filled states, over all its element's atoms, and its marks are the means around their 10% and 90% points. Its count includes its share of the bonds, so a formally empty shell has one too.", "In our tests against measurement (in arXiv:1505.05245 and arXiv:2007.11150), r²SCAN put the d states of Zn and Cd 1.6 to 3.2 eV too high.", "Energies are from the Fermi level, and states are counted down to −17 eV. A shell may have gaps between its marks, so its centre is a mean and needn't be a level. Weight in a distant band can pull a mark far out, and the centre too.", "Densities of states are of both spins, and are converged to about 5%, except beside narrow peaks and in dips. Those at the Fermi level are averaged over about 0.1 eV, so beside a steep edge they take in its tail.", "The rest of the states lies in shells that aren't named, such as most elements' outer s, or in no orbital, as between the atoms. Most metals' empty p shells aren't projected on, so their neighbours' counts and shares take in part of that weight.", "The d shell of Y is wide enough to take in part of the neighbours' states, so its weight in the filled states and at the Fermi level can be too high."], "values": {"filled_shells": {"Y 4d": {"electrons_per_atom": 2.2, "centre_eV": -2.19, "lower_mark_eV": null, "upper_mark_eV": -0.3}, "Zn 3d": {"electrons_per_atom": 9.9, "centre_eV": -7.26, "lower_mark_eV": -7.3, "upper_mark_eV": -7.2}, "S 3p": {"electrons_per_atom": 4.6, "centre_eV": -5.02, "lower_mark_eV": -5.9, "upper_mark_eV": -4.2}}, "states_at_the_fermi_level_per_eV_per_atom": 0.61, "mean_states_per_eV_per_atom_in_ranges_from_the_fermi_level": {"−1.5 to 0 eV": 0.66, "−0.3 to 0 eV": 0.6, "0 to 0.3 eV": 0.55, "0 to 1.5 eV": 0.52}, "shares_at_the_fermi_level_percent": {"Y 4d": 81, "S 3p": 3, "Zn 3d": 1, "the rest": 16}, "states_at_the_fermi_level_per_eV_per_atom_of_its_element": {"Y 4d": 0.9, "Zn 3d": 0.017, "S 3p": 0.06}}, "structure": {"cell": {"a": 6.729, "b": 11.624, "c": 7.197, "beta": 108.34}, "sites": [["Y", "4i", 0.2591, 0, 0.2682], ["Y", "8j", 0.2497, 0.3355, 0.2605], ["Zn", "4g", 0, 0.1634, 0], ["S", "2c", 0, 0, 0.5], ["S", "4h", 0, 0.3306, 0.5]], "relaxed_in": "r²SCAN", "starting_structure": "a calculated one from the Alexandria database"}, "ground_state": {"method": "r²SCAN", "program": "our DFT code", "energy_above_hull_meV_per_atom": 91, "magnetic_order": "none"}, "notes_on_the_results": {"notes": ["Part of Y 4d lies far down, among the s bands, which pull its lower mark down to −7.4 eV, so that isn't given as a value.", "Within 1.5 eV of the Fermi level the density of states, per eV and atom and averaged over about 0.1 eV, is highest (1.00) at −0.75 eV. It stays above half of that from −1.18 to +0.18 eV. Within 1.5 eV of the Fermi level it is lowest (0.30) at −1.45 eV."]}, "run_times": {"this_property": ["Our DFT code, r²SCAN single point with density of states (11 atoms, 245 k-points, 1,440-point k-mesh for the density of states): 32 s on 16 vCPUs (AMD EPYC)."]}}